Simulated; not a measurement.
{"formula": "C14H26CdN2O12", "space_group": "P-1", "property": "relaxed structure and formation energy", "method": {"name": "r²SCAN+rVV10", "program": "dft", "known_error": "On molecular and organic crystals with hydrogen in our tests, none with a Hubbard U, it put 14 formation energies 0.1 eV per atom below their measured enthalpies, and made volumes 5% too small, on average. Its competing phases and elements may have used one too. Put on one zero, their energies agreed within 0.13 meV per atom in nine of ten, but about one magnetic run in fifty ended in another state."}, "notes": ["The hull is built from a list of measured and predicted phases of these elements, in the same method. Most of those were relaxed by a learned potential and then loosely by DFT, which in a few left the potential's cell as it was.", "The formation energy leaves out zero-point energy, which matters with so much hydrogen.", "An organic compound can lie far above the hull and still keep, since its bonds change only over high barriers.", "The groups are judged by their atoms' distances, and leave out bonds to metals.", "A label such as H1 counts that element's sites, in the structure's order.", "The formation energy is relative to N₂ molecules, H₂ molecules, hcp Cd, graphite and O₂ molecules.", "Our list of phases has no other structure of this formula, so none was compared.", "The gap in r²SCAN+rVV10 is typically 20 to 30% too narrow, by our tests."], "structure": {"cell": {"a": 6.856, "b": 7.74, "c": 9.915, "alpha": 80.62, "beta": 88.59, "gamma": 70.16}, "sites": [["N", "2i", 0.0588, 0.7924, 0.2007], ["H", "2i", 0.0583, -0.0117, 0.6923], ["H", "2i", 0.1048, 0.1795, 0.4808], ["H", "2i", 0.126, 0.3444, 0.3107], ["H", "2i", 0.1621, 0.5574, 0.1089], ["H", "2i", 0.2603, 0.1033, 0.1694], ["H", "2i", 0.2459, 0.2107, 0.0185], ["H", "2i", 0.3312, 0.7671, 0.8591], ["H", "2i", 0.423, 0.8032, 0.9948], ["H", "2i", 0.3684, 0.3949, 0.8303], ["H", "2i", 0.4062, 0.9072, 0.4015], ["H", "2i", 0.4345, 0.1831, 0.8107], ["H", "2i", 0.4125, 0.3765, 0.602], ["H", "2i", 0.5109, 0.0476, 0.3361], ["Cd", "1a", 0, 0, 0], ["C", "2i", 0.011, 0.5611, 0.4371], ["C", "2i", 0.0151, 0.1378, 0.6863], ["C", "2i", 0.0416, 0.2469, 0.5674], ["C", "2i", 0.0852, 0.4902, 0.3177], ["C", "2i", 0.1068, 0.6094, 0.2031], ["C", "2i", 0.3923, 0.6554, 0.637], ["C", "2i", 0.4499, 0.4988, 0.5582], ["O", "2i", 0.1625, 0.1786, 0.0942], ["O", "2i", 0.3201, 0.8616, 0.9187], ["O", "2i", 0.3451, 0.6171, 0.76], ["O", "2i", 0.3956, 0.8125, 0.5808], ["O", "2i", 0.3886, 0.2671, 0.8782], ["O", "2i", 0.4326, 0.9704, 0.3123]], "relaxed_in": "r²SCAN+rVV10", "before_relaxation": {"source": "a measured one from the Crystallography Open Database", "space_group": "P-1", "cell": {"a": 7.183, "b": 7.802, "c": 10.038, "alpha": 80.43, "beta": 87.79, "gamma": 73.29}, "sites": [["N", "2i", 0.0243, 0.802, 0.1994], ["H", "2i", 0.0823, 0.0126, 0.6873], ["H", "2i", 0.1014, 0.2005, 0.4907], ["H", "2i", 0.1135, 0.3771, 0.3148], ["H", "2i", 0.1307, 0.5773, 0.1246], ["H", "2i", 0.233, 0.117, 0.153], ["H", "2i", 0.248, 0.192, 0.045], ["H", "2i", 0.3, 0.782, 0.877], ["H", "2i", 0.366, 0.804, 0.983], ["H", "2i", 0.385, 0.349, 0.853], ["H", "2i", 0.406, 0.923, 0.392], ["H", "2i", 0.445, 0.195, 0.833], ["H", "2i", 0.4455, 0.3838, 0.5993], ["H", "2i", 0.493, 0.03, 0.324], ["Cd", "1a", 0, 0, 0], ["C", "2i", 0.005, 0.5628, 0.4372], ["C", "2i", 0.0421, 0.1372, 0.6866], ["C", "2i", 0.054, 0.2496, 0.5679], ["C", "2i", 0.0735, 0.5009, 0.3175], ["C", "2i", 0.0823, 0.6222, 0.2031], ["C", "2i", 0.4012, 0.6486, 0.6378], ["C", "2i", 0.4625, 0.4947, 0.5596], ["O", "2i", 0.1754, 0.1628, 0.0945], ["O", "2i", 0.289, 0.8335, 0.9317], ["O", "2i", 0.36, 0.6058, 0.7594], ["O", "2i", 0.3935, 0.8054, 0.5815], ["O", "2i", 0.4105, 0.2593, 0.8846], ["O", "2i", 0.4251, 0.9783, 0.3137]]}}, "values": {"formation_energy_eV_per_atom": -0.617, "energy_above_hull_meV_per_atom": 116, "cohesive_energy_eV_per_atom": 4.5, "band_gap_eV": 3.13, "gap_is_direct": false, "least_direct_gap_eV": 3.16, "density_g_per_cm3": 1.79, "volume_Å3_per_atom": 8.87, "magnetic_order": "none", "covalent_groups_of_non_metals_per_formula_unit": {"C10H8N2": 1, "H2O": 8, "C4H2O4": 1}, "dimensions_of_bonding": 1, "is_polar": false, "nearest_neighbours_Å": {"H–O": 0.98, "H–C": 1.08, "C–O": 1.26, "C–C": 1.33, "N–C": 1.34, "Cd–O": 2.28}, "neighbours": {"N": "2 C at 1.34 Å (118° apart) and 1 Cd at 2.29 Å", "H1, H2, H3, H4 and H12": "1 C at 1.08 to 1.09 Å", "H5, H6, H10 and H11": "1 O at 0.98 Å, facing 1 O at 1.76 to 1.85 Å (O–H···O 167 to 178°)", "H7, H8, H9 and H13": "1 O at 0.98 to 1.00 Å, facing 1 O at 1.62 to 1.75 Å (O–H···O 163 to 179°)", "Cd": "4 O (2 at 2.28 and 2 at 2.35 Å) and 2 N at 2.29 Å [CdO₄N₂ octahedron, angles 84 to 96°]", "C1": "3 C (2 at 1.40 and 1 at 1.48 Å)", "C2 and C5": "1 H at 1.08 to 1.09 Å, 1 N at 1.34 Å and 1 C at 1.38 Å (N–C–C 123°)", "C3, C4 and C7": "1 H at 1.08 Å and 2 C at 1.33 to 1.48 Å (C–C–C 119 to 123°)", "C6": "2 O at 1.26 and 1.27 Å (125° apart) and 1 C at 1.48 Å", "O1 and O2": "2 H at 0.98 to 1.00 Å (107 to 108° apart) and 1 Cd at 2.28 to 2.35 Å", "O3 and O4": "1 C at 1.26 to 1.27 Å", "O5 and O6": "2 H at 0.98 to 0.99 Å (104 to 108° apart)"}, "lowest_mixture_of_other_formulas": [{"formula": "H2O", "space_group": "R-3", "share_of_atoms": 0.382, "formation_energy_eV_per_atom": -1.067, "structure_is_from": "the Materials Project"}, {"formula": "C", "share_of_atoms": 0.245}, {"formula": "(NH4)2CO3·H2O", "space_group": "Pnma", "share_of_atoms": 0.154, "formation_energy_eV_per_atom": -0.855, "structure_is_from": "OQMD"}, {"formula": "NH3·H2O", "space_group": "Pbca", "share_of_atoms": 0.127, "formation_energy_eV_per_atom": -0.675}, {"formula": "Cd(OH)2", "space_group": "Cm", "share_of_atoms": 0.091, "formation_energy_eV_per_atom": -1.19, "structure_is_from": "the Materials Project"}], "energy_above_that_mixture_meV_per_atom": 116}, "measured": ["The calculation began from the structure of COD 2216917 (Acta Crystallographica E, 2008, doi:10.1107/S1600536807063507)."], "notes_on_the_results": {"notes": ["DFT reaches this structure both by itself and after a learned potential has taken the relaxation's first steps. No distortion of lower symmetry was looked for, except any that an order of spins or orbitals brings, so the crystal may be unstable against one.", "Its volume ends 8% smaller than in the measured structure from which it began. The calculation leaves out thermal and zero-point expansion.", "The strongest bonds, judged by their lengths, form chains and separate C₄H₂O₄ and H₂O groups, and the shortest contact between those is H–O at 1.62 Å. Between atoms other than H it is O–O at 2.61 Å.", "No moments survive from a start with parallel spins.", "The band gap is indirect, from the zone-boundary point k = (0.5, 0, −0.5) to the zone-boundary point k = (0.5, 0, 0). The least direct gap lies at the zone-boundary point k = (0.5, 0, −0.5). Here k is in the reciprocal axes of the conventional cell."]}, "run_times": {"relaxation_and_ground_state": ["The learned potential PET-MAD, first guess at the structure, which DFT may not use (55 atoms): 45 s on 4 vCPUs (AMD EPYC).", "r²SCAN+rVV10 single point, 2 runs (55 atoms, 18 k-points, spin-polarised): 14 s each on 16 vCPUs (AMD EPYC).", "r²SCAN+rVV10 relaxation, 5 runs (55 atoms): from 11 s (24 k-points, 2 steps) to 33 s (18 k-points, 13 steps) on 16 vCPUs (AMD EPYC), summing to 2.0 min.", "r²SCAN+rVV10 single point with band energies, 2 runs (55 atoms, 24 k-points): 17 s (bands at 67 k-points) and 24 s (bands at 107 k-points) on 16 vCPUs (AMD EPYC).", "Together these used 53 vCPU-minutes."]}}